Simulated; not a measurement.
{"formula": "HfV2O7", "space_group": "Pa-3", "property": "point defect", "of": {"defect": "Nb on Hf's site"}, "method": {"name": "r²SCAN supercell at one k-point, searched from several starting structures in PBEsol, relaxed in VASP, given its energies by single points in our DFT code, corrected for its size, and set against HSE06's band edges", "program": "VASP 6.6.1 for the supercells' structures, with our DFT code for their energies, our DFT code for the band edges and the permittivity, and pydefect 0.10.1 for the correction", "known_error": "Twenty donors' levels were 0.15 eV from measured ones on average, but the seven deeper than 0.1 eV were 0.4 off and the worst 1.4; formation energies were 0.5 eV off for Schottky and Frenkel pairs, nearly all in halides, and a like calculation of neutral oxygen vacancies was 0.8 eV off. All those tests but the oxygen vacancies' had VASP's energies for the supercells, and not our DFT code's. The cells weren't relaxed again in our DFT code, which would usually change the energies only slightly. A capture's relaxation and emission peak are more sensitive to that."}, "notes": ["Where Nb has a partly filled d or f shell, its levels are less sure, since r²SCAN misplaces such a shell.", "Each charge's spin was chosen at a k-point that splits degenerate levels, and in PBEsol unless another came close there, so a higher one may be the true one. Only the nearest neighbours are listed, so longer bonds may be left out. In such a compound of V, HSE06's gap may be too wide as well as too narrow, and the levels' depths err with it. The edges' error also passes into the formation energies of charged states, and of those with a shallow or localised carrier.", "The remaining notes are on the crystal's structure and ground state.", "In our tests on thirteen oxides of pentavalent V, the gap in r²SCAN was from 13% narrower than the measured one to 30% wider, and more often wider."], "caution": "Some of these results are doubtful; see the notes after them.", "structure": {"cell": {"a": 8.874}, "sites": [["Hf", "4a", 0, 0, 0], ["V", "8c", 0.3854, 0.3854, 0.3854], ["O", "4b", 0.5, 0.5, 0.5], ["O", "24d", 0.0634, 0.7039, 0.4078]], "relaxed_in": "r²SCAN", "starting_structure": "a calculated one from the Materials Project"}, "values": {"host_band_gap_eV": 4.14, "stable_charges": [1, 0], "further_charges_may_be_stable": true, "transition_levels": [{"charges": "+1/0", "above_valence_band_eV": 3.4, "below_conduction_band_eV": 0.74, "kind": "electron localised at the defect"}], "formation_energy_with_fermi_level_at_valence_band_top_eV": {"+1": -2.99, "0": 0.42}, "formation_energy_with_fermi_level_in_mid_gap_eV": -0.91, "growth_for_these_energies": {"favours_the_defect": "most", "chemical_potentials_from_elements_at_0_K_eV": {"Nb": -5.3, "Hf": -7.56}, "in_equilibrium_with": ["solid V₉O₁₇", "solid V₆O₁₃ from the Materials Project", "solid NbVO₅ from the Materials Project"]}, "unpaired_electrons": {"+1": 0, "0": 1}, "capture_of_a_carrier": {"charge_before": 0, "captures": "hole", "zero_phonon_line_eV": 3.4, "relaxation_energy_eV": 0.77, "mean_phonon_energy_meV": 100, "huang_rhys_factor": 7.7, "classical_barrier_to_nonradiative_capture_eV": 2.24, "emission_peak_if_radiative_eV": 2.63, "emission_width_at_300_K_eV": 0.67}}, "ground_state": {"method": "r²SCAN", "program": "our DFT code", "energy_above_hull_meV_per_atom": 0, "magnetic_order": "none"}, "notes_on_the_results": {"notes": ["Charges from +1 to −3 were calculated, in a supercell of 80 atoms whose images lie 12.6 Å apart. There, at one mean-value k-point, away from Γ, VASP relaxed 19 defect structures with PBEsol, and then, with r²SCAN, the best at each charge that the defect held. A relaxation stops, often at its first step in the second functional, once it is predicted to gain under 4 meV more in the first or 8 meV in the second, and that gain is counted. One that runs out of steps may have up to 50 meV left. The size correction (after Kumagai and Oba) uses a static permittivity of 14.4.", "Aligned by the mean electrostatic potential, HSE06's valence-band top lies 0.68 eV below r²SCAN's, and its conduction-band bottom 0.47 eV above r²SCAN's, whose gap is 3.00 eV with the supercell's settings. These values leave out spin–orbit coupling, which hardly changes the ground state's gap. Unless it is said below, a deep level stays put while those edges move, so its depth changes by that edge's shift.", "The formation energies and levels are from single points in our DFT code with r²SCAN, at the same k-point, on the structures that VASP relaxed: the perfect cell's and the defect's at charges of +1, 0, −1, −2 and −3, and also as the trapped electron distorts it. The elements' energies are our DFT code's too, as the chemical potentials are. The structures, the spins, the orbitals that decide which states count and the relaxation that follows a capture are VASP's. So are r²SCAN's own gap and band edges above, and the energy by which the perfect crystal traps a carrier, which therefore compares only roughly with the energies here.", "At the level (+1/0) the electron is localised on a single V (one with 4 O neighbours). Its energy is taken from the orbital that it fills, in the distorted cell with that orbital empty, since r²SCAN would spread it out, and moves with the conduction-band bottom from r²SCAN to HSE06.", "At a charge of +1, it has 6 O at 1.99 Å, where Hf had 6 O at 2.06 Å. At a charge of −1, with two unpaired electrons and 61% of the atoms' spin on one Nb and six V, it has 6 O at 2.01 Å, where Hf had 6 O at 2.06 Å. At a charge of 0 the defect has the localised electron. 61% of its orbital is on one V, with 9% on one Nb and 8% on another V nearby. The first V's 4 bonds to O, of 1.69 to 1.76 Å, lengthen by between 0.01 and 0.09 Å.", "At a charge of 0 the defect can capture a hole from the valence-band top, which frees 3.40 eV. The atoms then move, by 1.6 amu^½ Å in mass-weighted distance, and give 0.77 eV to phonons, so the emission peaks at 2.63 eV. Of that relaxation, 0.29 eV is the correction for the cell's size, mostly for the ions' polarisation beyond it. The motion and its forces are only those within the cell. By the forces that set off that motion, the phonons' mean energy is 100 meV, and so the Huang–Rhys factor is 7.7. That makes the band 0.66 eV wide at half its height in the cold, and 0.67 eV at 300 K. The two states' parabolas cross 2.2 eV up, which is the classical barrier to capture without light. Any error in HSE06's gap passes into these energies. Stiff modes rule the phonons' mean energy, so the Huang–Rhys factor is a lower bound. This isn't the light of a transition within Nb's own d or f shells, which wasn't calculated. The hole is taken from its band's edge, though by this method it first traps itself in this crystal, by 0.54 eV, which would lower the zero-phonon line by as much. In our tests in GaN, this method's emission peaks were 0.15 to 0.9 eV too low.", "The energy at a charge of −1 turns on whether one of its orbitals shifts with a band edge from r²SCAN to HSE06, so neither that nor its levels are settled. By this method an electron also traps itself in the perfect crystal, by 0.27 eV, so no more than the rest of its depth binds it to the defect. Whether a charge more negative than 0 is stable isn't known, since that turns on an energy that this method can't give.", "These numbers aren't settled, and are only for information. With the Fermi level at the valence-band top, the formation energy came out at 4.27 eV at a charge of −1, 9.47 eV at −2 and 14.11 eV at −3. Counted from the valence-band top, the runs put the level (0/−1) at 3.86 eV.", "O₂ is taken as no richer than at 1000 K and 1 bar, and all else is at 0 K. With the Fermi level less than 2.99 eV above the valence-band top its energy is below zero, so it would form until it had pushed the Fermi level back."]}, "run_times": {"this_property": ["Our DFT code, HSE06 single point with band energies (40 atoms, 3×3×3 k-mesh, bands at 1 k-point): 2.8 min on 32 vCPUs (AMD EPYC).", "Our DFT code, r²SCAN single point with band energies, 2 runs (40 atoms, 32 k-points): 17 s (bands at 4 k-points) and 39 s (bands at 12 k-points) on 4 vCPUs.", "Our DFT code, r²SCAN DFPT Γ-point phonons, permittivity and Born charges with their ground state (40 atoms, 3×3×3 k-mesh, further k-points of its own for the field's response): 12 min on 4 vCPUs (Intel Xeon Platinum 8259CL).", "pydefect, finite-size charge corrections, 28 runs: 2 to 3 s each on 4 vCPUs (AMD EPYC), summing to 57 s.", "Our DFT code, r²SCAN single point, 7 runs (80 atoms, 1 k-point): from 26 s (charged cell) to 1.8 min (spin-polarised, charged cell) on 4 vCPUs (Intel Xeon), summing to 7.8 min.", "Its runs, timed or not, include those on the perfect crystal, and any on an element, but not those behind its hull of competing phases."]}}